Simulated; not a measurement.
{"formula": "CoC4O4·4H2O", "space_group": "C2/c", "property": "orbital make-up of the electronic states", "method": {"name": "r²SCAN+U+rVV10 (U = 2.3 eV on Co), with Löwdin's projections of the states", "program": "our DFT code", "known_error": "In our tests on eleven compounds of Cr to Ni, VASP's U, which acts on other orbitals than our DFT code's, gave the d states 1 to 9 points more of the valence edge, in one made the lowest empty state another band's, and moved the d states' centre up by up to 0.4 eV and the anion's p down by up to 0.6 in the five where those were compared, while another choice of orbitals often changes a share by 10 to 60% of itself."}, "notes": ["Our DFT code projects the states on free atoms' orbitals, made orthogonal by Löwdin's method, and our own script averages over energy, so counts and shares are approximate.", "A shell's centre is the mean energy of the middle 80% of its filled states, over all its element's atoms, and its marks are the means around their 10% and 90% points. Its count includes its share of the bonds, so a formally empty shell has one too.", "Energies are from the valence-band top, and states are counted down to −12 eV. A shell may have gaps between its marks, so its centre is a mean and needn't be a level. Weight in a distant band can pull a mark far out, and the centre too.", "The U lowers the filled states of the shell that it acts on and raises the empty ones, so these figures depend on its size.", "The shares of the highest filled and the lowest empty state are means over any states that are degenerate with them. Those within 0.3 eV can differ, since a flatter band nearby can outweigh that state.", "The rest of the states lies in shells that aren't named, such as most elements' outer s, or in no orbital, as between the atoms. Most metals' empty p shells aren't projected on, so their neighbours' counts and shares take in part of that weight.", "The remaining notes are on the crystal's structure and ground state.", "In our tests on oxides, the gap in r²SCAN with a U missed measured ones by 0.5 eV on average, and was about as often too wide as too narrow.", "r²SCAN+U+rVV10 can choose the wrong magnetic order, or give one to a crystal that really has none."], "caution": "Some of these results are doubtful; see the notes after them.", "structure": {"cell": {"a": 8.705, "b": 13.461, "c": 6.577, "beta": 99.26}, "sites": [["Co", "4c", 0.25, 0.25, 0], ["H", "8f", 0.1012, 0.2498, 0.6089], ["H", "8f", 0.1374, 0.125, 0.2468], ["H", "8f", 0.1497, 0.0653, 0.0495], ["H", "8f", 0.2027, 0.1517, 0.6238], ["C", "8f", 0.0252, 0.425, 0.9968], ["C", "8f", 0.1168, 0.483, 0.5028], ["O", "8f", 0.0501, 0.3336, 0.9931], ["O", "8f", 0.1205, 0.1312, 0.0979], ["O", "8f", 0.1858, 0.2139, 0.6938], ["O", "8f", 0.2568, 0.4607, 0.5048]], "relaxed_in": "r²SCAN+U+rVV10 (U = 2.3 eV on Co)", "starting_structure": "a measured one from the Crystallography Open Database"}, "values": {"filled_shells": {"Co 3d": {"electrons_per_atom": 7.2, "centre_eV": -2.67, "lower_mark_eV": -5.9, "upper_mark_eV": -0.8}, "H 1s": {"electrons_per_atom": 0.4, "centre_eV": -8.22, "lower_mark_eV": -9.2, "upper_mark_eV": -5.2}, "C 2p": {"electrons_per_atom": 2.2, "centre_eV": -6.36, "lower_mark_eV": -10.2, "upper_mark_eV": -1.5}, "O 2p": {"electrons_per_atom": 4.9, "centre_eV": -4.98, "lower_mark_eV": -8.7, "upper_mark_eV": -1.7}}, "shares_within_0.3_eV_of_the_valence_band_top_percent": {"O 2p": 60, "C 2p": 23, "Co 3d": 13, "H 1s": 1, "the rest": 3}, "shares_within_0.3_eV_of_the_conduction_band_bottom_percent": {"C 2p": 61, "O 2p": 32, "Co 3d": 4, "H 1s": 1, "the rest": 3}, "shares_of_the_highest_filled_state_percent": {"O 2p": 54, "C 2p": 26, "Co 3d": 18, "the rest": 2}, "shares_of_the_lowest_empty_state_percent": {"C 2p": 63, "O 2p": 32, "H 1s": 1, "the rest": 4}}, "ground_state": {"method": "r²SCAN+U+rVV10", "program": "our DFT code", "energy_above_hull_meV_per_atom": 148, "magnetic_order": "antiferromagnetic", "kind_of_order_is_decided_in_this_method": false}, "notes_on_the_results": {"notes": ["What a shell has below the lowest energy that is counted, as in the 2s bands of N, O and F, is left out, so its count can be short. That limit may run through a band here, so the marks and centres of C 2p may depend on it.", "The remaining notes are on the crystal's structure and ground state.", "The magnetic order is undecided, since the lowest states are too close to rank with confidence.", "The gap depends on the order: in r²SCAN+U+rVV10 and on the same k-points, another state, with a net moment of 3.0 μB per formula unit, has a gap that is 0.09 eV narrower.", "The electrons with a U may settle in several states, and this is the lowest that a search found in this cell."]}, "run_times": {"this_property": ["Our DFT code, r²SCAN+U+rVV10 single point with density of states (42 atoms, 4×4×4 k-mesh, 576-point k-mesh for the density of states, spin-polarised): 3.7 min on 16 vCPUs (AMD EPYC)."]}}